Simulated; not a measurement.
{"formula": "KC4O2F2", "space_group": "P2/c", "property": "relaxed structure and formation energy", "method": {"name": "r²SCAN", "program": "dft", "known_error": "On oxides and halides in our tests, it missed measured formation enthalpies by 0.07 eV per atom and volumes by 1% on average. Its competing phases and elements may have used any of our builds. Put on one zero, their energies agreed within 0.13 meV per atom in nine of ten, but about one magnetic run in fifty ended in another state."}, "notes": ["A learned potential took the relaxation's first steps, and DFT finished it. No distortion of lower symmetry was looked for, except any that an order of spins or orbitals brings, so the crystal may be unstable against one.", "The hull is built from a list of measured and predicted phases of these elements, in the same method. Most of those were relaxed by a learned potential and then loosely by DFT, which in a few left the potential's cell as it was.", "A label such as C1 counts that element's sites, in the structure's order.", "The formation energy is relative to bcc K, graphite, O₂ molecules and F₂ molecules.", "Our list of phases has no other structure of this formula, so none was compared.", "The relaxed crystal is itself among the listed phases, one from the Materials Project.", "The gap in r²SCAN is typically 20 to 30% too narrow, by our tests."], "values": {"formation_energy_eV_per_atom": -1.129, "energy_above_hull_meV_per_atom": 255, "cohesive_energy_eV_per_atom": 5.43, "band_gap_eV": 4.29, "gap_is_direct": true, "least_direct_gap_eV": 4.29, "density_g_per_cm3": 2.04, "volume_Å3_per_atom": 14.18, "magnetic_order": "none", "dimensions_of_bonding": 3, "is_polar": false, "nearest_neighbours_Å": {"C–O": 1.25, "C–F": 1.34, "C–C": 1.38, "K–O": 2.7}, "neighbours": {"K": "6 O at 2.70 to 2.90 Å and 1 F at 2.91 Å", "C1": "2 O at 1.25 Å (127° apart) and 1 C at 1.52 Å", "C2 and C3": "1 F at 1.34 Å and 2 C at 1.38 to 1.39 Å", "C4": "3 C (1 at 1.38, 1 at 1.40 and 1 at 1.52 Å)", "O1 and O2": "1 C at 1.25 Å and 3 K at 2.70 to 2.90 Å", "F1": "1 C at 1.34 Å", "F2": "1 C at 1.34 Å and 1 K at 2.91 Å"}, "shortest_distances_of_other_pairs_Å": {"K–C": 3.15, "K–K": 3.91}, "lowest_mixture_of_other_formulas": [{"formula": "CO2", "space_group": "Pa-3", "share_of_atoms": 0.333, "formation_energy_eV_per_atom": -1.365, "structure_is_from": "the Materials Project"}, {"formula": "C", "share_of_atoms": 0.306}, {"formula": "KF", "space_group": "Fm-3m", "share_of_atoms": 0.222, "formation_energy_eV_per_atom": -2.929, "structure_is_from": "the Materials Project"}, {"formula": "CF4", "space_group": "C2/c", "share_of_atoms": 0.139, "formation_energy_eV_per_atom": -2.006, "structure_is_from": "the Materials Project"}], "energy_above_that_mixture_meV_per_atom": 255}, "structure": {"cell": {"a": 7.166, "b": 10.831, "c": 7.077, "beta": 111.64}, "sites": [["K", "4g", 0.2372, 0.1129, 0.0284], ["C", "4g", 0.3039, 0.175, 0.5708], ["C", "4g", 0.3144, 0.4058, 0.5967], ["C", "4g", 0.4058, 0.4826, 0.1734], ["C", "4g", 0.4061, 0.2942, 0.6706], ["O", "4g", 0.1663, 0.1339, 0.6226], ["O", "4g", 0.368, 0.1274, 0.445], ["F", "4g", 0.1358, 0.4085, 0.4434], ["F", "4g", 0.3157, 0.3757, 0.0985]], "relaxed_in": "r²SCAN", "before_relaxation": {"source": "a calculated one from the Materials Cloud three-dimensional crystals database, as copied in the data set Massive Atomic Diversity", "space_group": "P2/c", "cell": {"a": 7.124, "b": 10.933, "c": 7.103, "beta": 111.2}, "sites": [["K", "4g", 0.236, 0.1123, 0.0271], ["C", "4g", 0.3047, 0.1723, 0.57], ["C", "4g", 0.3155, 0.4009, 0.5954], ["C", "4g", 0.4063, 0.4881, 0.1724], ["C", "4g", 0.4067, 0.2899, 0.6698], ["O", "4g", 0.1687, 0.1296, 0.6256], ["O", "4g", 0.3666, 0.1266, 0.4402], ["F", "4g", 0.1364, 0.4035, 0.4418], ["F", "4g", 0.3163, 0.3816, 0.0968]]}}, "notes_on_the_results": {"notes": ["Its formula gives only the ratio of its atoms. Judged by their distances, some form C8F4O4 groups.", "No moments survive from a start with parallel spins.", "The band gap is direct, at Γ. The conduction bands are as low at the zone-boundary point k = (0, 0.5, 0), to within 0.01 eV. Here k is in the reciprocal axes of the conventional cell."]}, "run_times": {"relaxation_and_ground_state": ["The learned potential PET-MAD, first guess at the structure, which DFT may not use (36 atoms): 18 s on 4 vCPUs (AMD EPYC).", "r²SCAN single point, 2 runs (36 atoms): 12 s (90 k-points) and 13 s (24 k-points, spin-polarised) on 16 vCPUs (AMD EPYC).", "r²SCAN relaxation (36 atoms, 24 k-points, 6 steps): 14 s on 16 vCPUs (AMD EPYC).", "r²SCAN single point with band energies, 2 runs (36 atoms, 24 k-points): 8 s (bands at 11 k-points) and 19 s (bands at 70 k-points) on 16 vCPUs (AMD EPYC).", "Together these used 19 vCPU-minutes."]}}